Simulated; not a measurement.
{"material": "amorphous SiO₂/largely crystalline HfO₂ with an oxide layer of 50% Nb and 50% Ta", "family": "dipole layers between amorphous silica and largely crystalline hafnia", "design": {"dopant": "Nb", "codopant": "Ta", "share": 50}, "added_cations_1e14_per_cm2": {"Nb": 3.63, "Ta": 3.63}, "method": "Learned potentials made this structure. NEP89 quenched the two films, and PET-MAD relaxed them, and then, with every mass set to 25 u, melted the middle of the stack at 5000 K, held it at 3200 K for 4.5 ps, cooled it to 1400 K in 9 ps and then to 100 K, and relaxed it. r²SCAN at 500 eV (PAW, Γ point, dipole correction) then relaxed it for up to 12 steps, towards 0.12 eV/Å. Atoms tagged 0 stayed where the potentials put them, and those tagged 2 moved as one body. The undoped stacks' and crystalline oxides' values were calculated beforehand in the DFT code, with the same PAW files. A threshold shift is the vacuum step of a blank, which is the same stack with a layer of HfO₂, less this stack's.", "check_against_measurements": "This method missed its check: for six elements, differences between mean shifts were 0.32 V off, where 0.25 was allowed and predicting no change gives 0.44. That supports a large change's direction, and not its size. The other quantities are unchecked. No measured shift was compared for Nb.", "limits": "There is no silicon channel, gate metal or fixed charge, and the layer was put at the interface by hand. The potentials have no explicit long-range electrostatics. PET-MAD's energies favour large dipoles more than r²SCAN's do, so it probably exaggerates differences between layers. The slab's free faces can set its gap. The melt's height is fixed by an assumed volume for each oxide, which the added thickness mostly repeats.", "note": "This is one small glass. Its step scatters from glass to glass by 0.6 to 1.2 V, depending on the layer, so only the mean of many is a prediction. A state's shares are as the DFT code divides it among the atoms, and another division would give other shares.", "zero_of_the_shifts": "The blank only adds HfO₂ to HfO₂, which should shift nothing, yet its vacuum step lies 0.26 ± 0.05 V from that of the stack with no layer, for an unknown cause. So the zero of these shifts is unsure by about that much, and those from the blank were mostly more negative than the measured ones. This layer's mean shift is negative from the blank and positive from the stack with no layer, so the calculation doesn't show which way it moves a threshold.", "threshold_shift_of_all_cells_V": {"mean": -0.201, "standard_error": 0.067, "cells": 128, "mean_from_the_stack_with_no_layer": 0.063}, "r2SCAN": {"vacuum_step_hafnia_less_silica_eV": 0.443, "slab_gap_eV": 2.989, "highest_filled_state_shares": {"O": 0.95, "Si": 0.0, "Hf": 0.05, "Ta": 0.0, "Nb": 0.0}, "lowest_empty_state_shares": {"O": 0.31, "Si": 0.02, "Hf": 0.01, "Ta": 0.08, "Nb": 0.57}, "threshold_shift_V": -1.86, "largest_force_left_eV_per_angstrom": 1.098, "dopants": {"Nb": {"effective_coordination_number": 4.58, "oxygen_bond_angstrom": 1.924, "share_of_its_oxygens_on_Si": 0.25, "share_of_its_oxygens_on_Hf": 0.45}, "Ta": {"effective_coordination_number": 4.82, "oxygen_bond_angstrom": 1.93, "share_of_its_oxygens_on_Si": 0.26, "share_of_its_oxygens_on_Hf": 0.37}}, "Si_O_Si_bridges": 43, "oxygens_on_one_Si": 9, "O_O_bonds": 0}, "structure_from_the_learned_potentials": {"cell_angstrom": [10.5, 10.5, 30.0], "elements": "O O O O O O Si O O O O O Si Si O O Si O O Si O O Si Si O O O Si O Si Si O O O O O Si O O O Si O O Si Si Si O Si Si Si Si Si O O Si Si O O O O O Si O O Si O O O O O O O Hf O Hf Hf O Hf Hf Hf O Hf O O O O O O O Hf Hf O Hf Hf O O O O Hf O O O Hf O O O O Hf O O O O O Hf O O O Hf Hf Hf O Hf O O O Hf Hf O O O O O O O O O O Hf Hf O O O Hf O Ta O O O O Ta Nb O O O O O O O Ta Nb O O O O O Ta Nb O O O O Nb", "tags": "1101110100001111010000111111010101100110101000101111100111111001100000012111212122221221212121112122112121121112211121111222212211221222212111221111111111111111111111111111", "positions_angstrom": [[8.293, 2.556, 12.387], [10.327, 9.578, 11.53], [5.738, 10.232, 6.404], [9.899, 6.413, 15.988], [3.508, 3.316, 11.591], [4.344, 0.88, 10.706], [6.43, 6.566, 7.632], [1.9, 5.265, 10.602], [1.25, 0.537, 7.517], [0.655, 1.933, 5.396], [3.642, 8.702, 6.842], [6.142, 5.999, 9.154], [2.262, 6.964, 13.44], [5.102, 6.77, 10.128], [10.068, 1.305, 9.186], [7.906, 0.402, 11.074], [0.728, 7.141, 8.033], [2.222, 1.822, 9.564], [9.621, 7.134, 5.486], [8.644, 1.46, 8.371], [10.139, 5.967, 7.79], [3.02, 0.403, 5.724], [3.156, 4.863, 11.566], [8.835, 10.002, 12.078], [5.563, 9.593, 12.978], [8.49, 2.575, 15.052], [3.326, 4.574, 15.883], [6.806, 6.386, 14.654], [0.461, 9.756, 5.291], [6.386, 8.347, 12.398], [0.999, 1.764, 8.554], [4.457, 5.706, 11.143], [2.16, 6.698, 7.381], [0.66, 7.304, 9.678], [6.054, 2.575, 11.339], [4.944, 6.432, 6.918], [1.363, 0.512, 5.9], [7.842, 2.408, 9.469], [4.3, 10.319, 15.178], [7.773, 0.113, 8.145], [3.208, 0.521, 9.675], [8.379, 9.39, 5.974], [6.602, 1.184, 14.138], [7.14, 9.61, 7.032], [4.124, 10.233, 6.781], [3.674, 7.267, 7.553], [4.34, 1.45, 13.158], [10.28, 2.947, 6.381], [0.894, 6.47, 11.029], [5.225, 0.35, 13.944], [1.431, 9.503, 11.768], [7.546, 2.015, 11.028], [0.204, 1.102, 15.459], [0.056, 8.493, 7.438], [9.87, 8.713, 5.985], [4.572, 2.101, 11.722], [7.986, 8.634, 12.298], [10.354, 6.025, 12.172], [6.172, 7.066, 13.342], [9.529, 8.846, 16.829], [3.194, 2.002, 18.92], [9.252, 5.818, 6.434], [8.962, 2.128, 6.919], [5.788, 7.969, 10.943], [8.119, 1.689, 13.795], [9.746, 4.379, 5.79], [3.961, 7.389, 9.148], [6.796, 8.162, 7.695], [7.65, 5.815, 6.84], [4.055, 0.388, 8.275], [0.745, 3.134, 7.697], [2.27, 9.864, 10.409], [5.282, 6.735, 23.179], [8.701, 4.245, 20.712], [3.593, 8.558, 20.616], [8.661, 5.514, 19.146], [5.281, 2.851, 24.652], [7.079, 8.464, 20.503], [3.531, 4.147, 24.282], [8.925, 0.648, 19.449], [1.782, 2.852, 24.654], [7.033, 9.398, 24.28], [0.032, 0.368, 22.894], [7.031, 2.898, 22.698], [7.34, 7.459, 15.717], [5.284, 8.103, 24.65], [5.281, 0.044, 24.704], [2.993, 9.47, 18.769], [3.53, 2.896, 22.697], [1.932, 5.825, 19.288], [3.532, 9.398, 24.28], [8.706, 1.795, 21.077], [7.029, 4.147, 24.282], [0.111, 3.357, 20.645], [0.397, 7.396, 18.632], [8.706, 1.475, 17.406], [3.532, 0.37, 22.89], [0.961, 7.074, 14.357], [8.78, 6.734, 23.18], [0.035, 8.148, 22.693], [0.048, 9.95, 19.089], [5.576, 6.937, 21.023], [0.032, 9.395, 24.281], [1.831, 1.786, 21.085], [3.533, 5.62, 22.893], [7.547, 9.702, 18.757], [5.239, 1.872, 21.107], [1.781, 6.734, 23.178], [0.102, 4.914, 19.261], [0.01, 4.084, 14.722], [5.179, 4.361, 20.863], [8.782, 8.102, 24.651], [8.781, 0.044, 24.709], [6.883, 3.1, 20.63], [5.178, 0.034, 17.805], [5.338, 9.436, 20.567], [0.032, 2.895, 22.7], [3.067, 2.839, 16.993], [0.049, 8.446, 20.549], [3.588, 3.064, 20.578], [2.5, 0.718, 16.991], [5.283, 1.484, 23.179], [3.533, 8.147, 22.695], [1.781, 5.293, 24.705], [5.281, 5.294, 24.706], [5.274, 5.737, 19.435], [1.781, 1.484, 23.181], [8.783, 2.853, 24.654], [7.083, 10.144, 16.21], [3.635, 4.548, 18.691], [8.778, 5.293, 24.708], [7.03, 5.62, 22.892], [1.638, 7.012, 20.971], [7.035, 8.148, 22.694], [1.781, 8.102, 24.649], [7.034, 0.372, 22.892], [1.782, 0.043, 24.707], [1.731, 0.58, 19.41], [0.03, 4.148, 24.284], [7.148, 7.178, 18.668], [4.526, 7.831, 16.908], [8.874, 6.994, 20.748], [8.784, 1.485, 23.183], [0.029, 5.62, 22.894], [9.96, 5.678, 14.197], [3.509, 7.395, 14.338], [0.085, 1.95, 19.237], [8.802, 9.575, 20.895], [1.809, 9.624, 20.903], [3.774, 9.613, 17.04], [6.578, 1.272, 17.33], [1.821, 7.744, 11.962], [2.158, 6.493, 17.068], [1.849, 9.038, 16.079], [1.847, 10.148, 13.166], [5.346, 2.461, 16.77], [3.649, 7.01, 19.347], [8.986, 0.326, 13.462], [0.64, 7.661, 16.73], [7.728, 8.675, 17.111], [8.079, 5.528, 14.124], [6.872, 4.546, 19.035], [2.612, 5.446, 12.99], [2.65, 2.148, 15.007], [1.96, 4.332, 20.745], [9.784, 2.87, 16.509], [1.827, 0.552, 15.038], [5.613, 5.631, 15.432], [8.978, 4.262, 17.382], [6.967, 1.751, 19.113], [1.102, 3.16, 17.074], [3.859, 6.291, 15.878]]}, "structure_after_r2SCAN": {"cell_angstrom": [10.5, 10.5, 30.0], "elements": "O O O O O O Si O O O O O Si Si O O Si O O Si O O Si Si O O O Si O Si Si O O O O O Si O O O Si O O Si Si Si O Si Si Si Si Si O O Si Si O O O O O Si O O Si O O O O O O O Hf O Hf Hf O Hf Hf Hf O Hf O O O O O O O Hf Hf O Hf Hf O O O O Hf O O O Hf O O O O Hf O O O O O Hf O O O Hf Hf Hf O Hf O O O Hf Hf O O O O O O O O O O Hf Hf O O O Hf O Ta O O O O Ta Nb O O O O O O O Ta Nb O O O O O Ta Nb O O O O Nb", "tags": "1101110100001111010000111111010101100110101000101111100111111001100000012111212122221221212121112122112121121112211121111222212211221222212111221111111111111111111111111111", "positions_angstrom": [[8.843, 2.728, 12.343], [10.8, 9.883, 11.458], [5.738, 10.232, 6.404], [10.611, 6.674, 16.081], [3.869, 3.581, 11.87], [4.699, 1.805, 10.112], [6.43, 6.566, 7.632], [2.165, 5.418, 10.694], [1.25, 0.537, 7.517], [0.655, 1.933, 5.396], [3.642, 8.702, 6.842], [6.142, 5.999, 9.154], [2.738, 7.302, 13.429], [5.215, 6.913, 10.118], [10.08, 1.272, 9.156], [8.229, 0.599, 11.085], [0.728, 7.141, 8.033], [2.198, 1.922, 9.569], [9.621, 7.134, 5.486], [8.644, 1.46, 8.371], [10.139, 5.967, 7.79], [3.02, 0.403, 5.724], [3.394, 5.084, 11.722], [9.248, 10.168, 11.987], [6.247, 9.603, 12.913], [8.822, 2.585, 15.172], [4.07, 4.934, 15.404], [7.49, 6.721, 14.573], [0.461, 9.756, 5.291], [6.926, 8.36, 12.193], [0.999, 1.764, 8.554], [4.644, 5.999, 11.299], [2.16, 6.698, 7.381], [0.804, 7.353, 9.666], [6.495, 2.896, 11.524], [4.944, 6.432, 6.918], [1.363, 0.512, 5.9], [7.956, 2.501, 9.45], [4.875, 10.592, 14.906], [7.773, 0.113, 8.145], [3.45, 0.881, 9.671], [8.379, 9.39, 5.974], [6.969, 1.481, 13.81], [7.14, 9.61, 7.032], [4.124, 10.233, 6.781], [3.674, 7.267, 7.553], [4.698, 1.166, 12.597], [10.28, 2.947, 6.381], [1.2, 6.677, 11.071], [5.752, 0.455, 13.62], [1.876, 9.718, 11.808], [7.911, 2.225, 11.078], [1.015, 1.533, 15.121], [0.056, 8.493, 7.438], [9.87, 8.713, 5.985], [4.966, 2.418, 11.594], [8.505, 8.718, 11.972], [10.7, 6.366, 12.27], [6.813, 7.063, 13.141], [10.333, 9.237, 16.508], [4.123, 2.578, 18.615], [9.252, 5.818, 6.434], [8.962, 2.128, 6.919], [6.102, 8.08, 10.804], [8.569, 1.851, 13.753], [9.746, 4.379, 5.79], [3.961, 7.389, 9.148], [6.796, 8.162, 7.695], [7.65, 5.815, 6.84], [4.055, 0.388, 8.275], [0.745, 3.134, 7.697], [2.889, 10.172, 10.614], [6.28, 7.252, 22.895], [9.736, 4.73, 20.417], [4.536, 9.078, 20.377], [9.683, 5.979, 18.868], [6.28, 3.368, 24.368], [8.03, 8.927, 20.234], [4.53, 4.664, 23.998], [9.857, 1.089, 19.189], [2.78, 3.369, 24.37], [8.031, 9.915, 23.996], [1.03, 0.885, 22.61], [8.03, 3.414, 22.414], [8.14, 8.002, 15.256], [6.283, 8.62, 24.366], [6.28, 0.561, 24.42], [3.991, 10.037, 18.6], [4.528, 3.414, 22.413], [2.935, 6.346, 18.99], [4.53, 9.915, 23.996], [9.603, 2.276, 20.782], [8.028, 4.664, 23.998], [1.149, 3.876, 20.349], [1.34, 7.91, 18.421], [9.795, 1.683, 17.185], [4.53, 0.886, 22.606], [1.465, 7.555, 14.36], [9.778, 7.251, 22.896], [1.034, 8.665, 22.41], [1.019, 10.433, 18.812], [6.621, 7.384, 20.711], [1.031, 9.912, 23.997], [2.816, 2.311, 20.81], [4.532, 6.137, 22.609], [8.515, 10.088, 18.487], [6.265, 2.35, 20.806], [2.78, 7.25, 22.894], [1.12, 5.39, 18.935], [0.498, 4.259, 14.564], [6.112, 4.845, 20.416], [9.781, 8.62, 24.367], [9.78, 0.561, 24.425], [7.885, 3.586, 20.295], [6.175, 0.628, 17.379], [6.306, 9.913, 20.296], [1.031, 3.412, 22.416], [4.002, 3.264, 16.644], [1.028, 8.97, 20.3], [4.619, 3.506, 20.324], [3.342, 1.168, 16.79], [6.282, 2.001, 22.895], [4.532, 8.664, 22.411], [2.78, 5.81, 24.421], [6.28, 5.81, 24.423], [6.281, 6.282, 19.013], [2.78, 2.001, 22.898], [9.782, 3.37, 24.371], [7.971, 10.609, 15.887], [4.647, 5.242, 18.053], [9.777, 5.81, 24.424], [8.029, 6.137, 22.608], [2.624, 7.536, 20.704], [8.034, 8.665, 22.41], [2.78, 8.619, 24.365], [8.033, 0.889, 22.608], [2.781, 0.56, 24.423], [2.671, 1.106, 19.143], [1.029, 4.664, 24.0], [7.977, 7.621, 18.279], [5.337, 8.339, 16.658], [9.828, 7.484, 20.405], [9.782, 2.002, 22.899], [1.028, 6.137, 22.61], [10.53, 5.966, 14.293], [4.11, 7.625, 14.176], [1.023, 2.433, 19.001], [9.767, 10.053, 20.646], [2.748, 10.164, 20.671], [4.73, 10.105, 16.877], [7.62, 1.904, 16.821], [2.226, 7.966, 11.887], [2.94, 6.868, 16.819], [2.652, 9.473, 15.982], [2.324, 10.231, 13.227], [6.221, 2.997, 16.413], [4.623, 7.539, 19.124], [9.36, 0.435, 13.411], [1.405, 8.131, 16.53], [8.505, 9.115, 16.816], [8.698, 5.706, 14.214], [7.899, 5.054, 18.78], [2.791, 5.718, 13.087], [3.578, 2.444, 14.704], [3.04, 4.84, 20.37], [10.702, 3.159, 16.301], [2.646, 0.885, 14.878], [6.442, 6.072, 15.596], [9.874, 4.463, 17.239], [7.937, 2.302, 18.66], [2.0, 3.512, 16.772], [4.601, 6.607, 15.787]]}, "run_times": ["melt and quench of 2 cells with the learned potential PET-MAD, 64 runs (172 atoms): 2,566 to 5,999 s each on 4 vCPUs (AMD EPYC, Intel Xeon).", "r²SCAN relaxation, 128 runs (172 atoms): 135 to 1,030 s each on 16 vCPUs (AMD EPYC, Intel Xeon).", "HSE06 single point, 4 runs (172 atoms): 442 to 1,088 s each on 16 vCPUs (AMD EPYC, Intel Xeon)."]}